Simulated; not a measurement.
{"reaction": "WCl → W + Cl", "what": "Loss of Cl from tungsten monochloride as a radical, in the gas", "about": "Each species is calculated as one uncharged molecule in vacuum, in its lowest form found, whatever its form in a real solid, liquid or vapour. Molecules are chosen to fill series, and some have never been made.", "series": ["Loss of Cl from MCl as a radical, in the gas", "Loss of X from WX as a radical, in the gas", "Loss of Cl from WClₙ as a radical, in the gas"], "method": {"program": "Our DFT code, in Gaussian basis sets, with all electrons and scalar relativity (X2C).", "structures": "Shapes, conformers and spins were searched with the learned potential OrbMol-v2. The lowest few of each spin were then relaxed in PBE0-D3(BJ), which also gave the harmonic vibrations. That used x2c-TZVPPall on C and H, and the energies' basis on other atoms.", "energies": "Single points on those structures, each with a search for lower electronic states, in x2c-TZVPPall (quadruple zeta from K on) with added diffuse functions, and with no counterpoise correction. Open shells are unrestricted, and so is a singlet where that lowers it. Each species has the spin that is lowest in ωB97M-V, which is the main method. ωB97M(2) is a double hybrid. Its second-order term can fail badly for a partly filled d shell, above all in the first row.", "CCSD(T)": "On restricted Hartree–Fock orbitals, in x2c-TZVPPall, plus MP2's change on going to x2c-QZVPPall with added diffuse functions. Hf to Hg instead have cc-pwCVTZ-PP and cc-pwCVQZ-PP, with core potentials. The valence is correlated, with any shells just under it, and the rest is frozen. It isn't extrapolated to a complete basis.", "ωB97M-V in PySCF": "A repeat in a second code, PySCF, on the same structures, in def2-TZVPPD, which has core potentials beyond Kr and otherwise no relativity.", "thermal_terms": "An ideal gas at 1 bar, of rigid rotors with PBE0-D3(BJ)'s unscaled harmonic vibrations. The entropy of modes under about 100 cm⁻¹ is damped by Grimme's formula. Only one conformer counts, so entropies and free energies of floppy molecules are rough. All the methods share these terms, and the spin–orbit shift.", "charges_and_bond_orders": "Intrinsic charges and spin populations come from our DFT code's own form of intrinsic atomic orbitals, and bond orders are Wiberg–Mayer indices in similar orbitals.", "spin_orbit_coupling": "Its shift is that of self-consistent two-component PBE0, in a triple-zeta basis with spin–orbit core potentials on heavy atoms. A light degenerate radical has its first-order lowering instead, and a free F, Cl or Br atom has its hydride's shift plus that lowering (an atom's from our DFT code's built-in PBE atom)."}, "check_against_measurements": "On 30 measured transition metals' bond enthalpies (nearly all to F, Cl or methyl, and none of them to Zr or Hf), ωB97M-V is off by a mean of 18 kJ/mol (4.8%), and passes the marks that were set beforehand. Its changes between like molecules are 23% off, and 47 of the 49 clear ones have the right sign. The other methods' mean errors are PBE0-D3(BJ) 3.7%, r²SCAN-D4 6.2%, ωB97M(2) 5.3%, CCSD(T) 3.8% on 25. CCSD(T)'s leaves out 1 case with a free Cu atom or opposed spins, withheld by a rule made after this check showed that such values can be far off.", "check_of_the_search": "Of 139 random reactions that were searched again, with 2.5 times the effort and other random starts, 0 of 263 species and 2 of 32 saddles came out over 4 kJ/mol lower. The largest fall in a barrier was 41 kJ/mol (13%). The reaction enthalpies moved by a mean of 0.1 kJ/mol (0.04%). That leaves out 1 whose repeat hadn't ended.", "doubts": ["Some of these results are doubtful; see the notes after them."], "products_less_reactants": {"enthalpy_at_298_K_kJ_per_mol": {"ωB97M-V": 413.1, "PBE0-D3(BJ)": 404.4, "r²SCAN-D4": 409.9, "ωB97M(2)": 416.1, "CCSD(T)": 398.6, "ωB97M-V in PySCF": 403.3}, "agreement": "The 6 values agree on its sign. They span 18 kJ/mol, or 4% of ωB97M-V's.", "its_parts_kJ_per_mol": {"ωB97M-V electronic energy": 411.4, "spin–orbit shift": 1.1, "PBE0-D3(BJ) zero-point energy": -2.3, "heating to 298 K": 2.9}, "PBE0-D3(BJ)_entropy_at_298_K_J_per_mol_K": 89, "ωB97M-V_Gibbs_energy_at_1_bar_kJ_per_mol": {"298 K": 387, "500 K": 368, "700 K": 350}, "D3(BJ)_dispersion's_part_of_PBE0's_value_kJ_per_mol": 3.4}, "the_broken_bond_in_PBE0-D3(BJ)": {"ligand": "Cl", "distances_Å": {"W–Cl": 2.264}, "bond_order": 1.0, "relaxed_force_constant_N_per_m": 256, "ligand's_intrinsic_charge_e": -0.42, "ligand's_Bader_charge_e": -0.6, "electronic_energy_to_part_the_unrelaxed_fragments_kJ_per_mol": 402, "their_relaxation_afterwards_kJ_per_mol": {"the rest": 0, "the ligand": 0}}, "ceilings_on_the_rate": {"method": "A rough ceiling, as no path was searched: the equilibrium constant, times the rate at which the two products would rejoin if every collision of hard spheres 5 Å across did so, and at most kT/h. A barrier to rejoining, a change of spin or the need to line up makes the real rate lower, perhaps by powers of ten. It's the forward rate alone, in the high-pressure limit, so a small molecule at a reactor's pressure can be far slower, and a surface far faster. The rates aren't checked against measurements, and an error of 10 kJ/mol changes one 8-fold at 300 °C. The methods share their entropies, whose error can be tenfold too, and isn't in the spread.", "200 °C": {"log10_of_the_rate_per_s": {"ωB97M-V": -31.1, "PBE0-D3(BJ)": -30.1, "r²SCAN-D4": -30.7, "ωB97M(2)": -31.4, "CCSD(T)": -29.5}, "spread_across_methods_in_powers_of_ten": 1.9, "in_ωB97M-V": {"set_by": "the products' parting", "ΔH_kJ_per_mol": 414, "log10_of_the_prefactor_of_exp(−ΔH/RT)_per_s": 14.7}}, "300 °C": {"log10_of_the_rate_per_s": {"ωB97M-V": -23.1, "PBE0-D3(BJ)": -22.3, "r²SCAN-D4": -22.8, "ωB97M(2)": -23.4, "CCSD(T)": -21.8}, "spread_across_methods_in_powers_of_ten": 1.6, "in_ωB97M-V": {"set_by": "the products' parting", "ΔH_kJ_per_mol": 415, "log10_of_the_prefactor_of_exp(−ΔH/RT)_per_s": 14.7}}, "400 °C": {"log10_of_the_rate_per_s": {"ωB97M-V": -17.5, "PBE0-D3(BJ)": -16.9, "r²SCAN-D4": -17.3, "ωB97M(2)": -17.8, "CCSD(T)": -16.4}, "spread_across_methods_in_powers_of_ten": 1.4, "in_ωB97M-V": {"set_by": "the products' parting", "ΔH_kJ_per_mol": 416, "log10_of_the_prefactor_of_exp(−ΔH/RT)_per_s": 14.7}}}, "species": [{"species": "WCl", "name": "tungsten monochloride", "formula": "ClW", "spin": "sextet", "⟨S²⟩_in_ωB97M-V": 8.759, "spins_tried": ["doublet", "quartet", "sextet"], "electronic_energies_of_other_low_spins_over_this_one_kJ_per_mol": {"broken-symmetry quartet (a mixture of spins, with ⟨S²⟩ = 4.14 in ωB97M-V)": {"ωB97M-V": 55.9, "PBE0-D3(BJ)": 80.3, "r²SCAN-D4": 69.4, "ωB97M(2)": 68.7}}, "starts_relaxed": {"by the learned potential": 30, "by DFT, until clearly higher": 3}, "in_PBE0-D3(BJ)": {"bonds_to_the_centre": [{"ligand": "Cl", "count": 1, "distances_Å": {"W–Cl": 2.264}, "bond_order": 1.0, "relaxed_force_constant_N_per_m": 256, "ligand's_intrinsic_charge_e": -0.42}], "centre's_charge_e": {"intrinsic": 0.42, "Bader": 0.6}, "centre's_intrinsic_spin_population": 4.92, "dipole_moment_D": 3.14, "highest_filled_level_eV": -5.95, "orbital_gap_eV": 3.39, "zero_point_energy_kJ_per_mol": 2.3, "entropy_at_298_K_J_per_mol_K": 266, "strongest_harmonic_infrared_bands_[cm⁻¹,km/mol]": [[382, 36]], "atoms_Å": "W 0.000 0.000 0.000; Cl -1.432 -1.709 -0.394"}}, {"species": "W", "name": "tungsten atom", "formula": "W", "spin": "septet", "⟨S²⟩_in_ωB97M-V": 12.004, "spins_tried": ["singlet", "triplet", "quintet", "septet"], "electronic_energies_of_other_low_spins_over_this_one_kJ_per_mol": {"quintet": {"ωB97M-V": 12.2, "PBE0-D3(BJ)": 60.3, "r²SCAN-D4": 61.1, "ωB97M(2)": 24.8}}, "in_PBE0-D3(BJ)": {"centre's_intrinsic_spin_population": 6.0, "dipole_moment_D": 0.0, "highest_filled_level_eV": -5.27, "orbital_gap_eV": 3.72, "zero_point_energy_kJ_per_mol": 0.0, "entropy_at_298_K_J_per_mol_K": 190, "atoms_Å": "W 0.000 0.000 0.000"}}, {"species": "Cl", "name": "chlorine atom", "formula": "Cl", "smiles": "[Cl]", "spin": "doublet", "⟨S²⟩_in_ωB97M-V": 0.752}], "notes_on_the_results": {"doubts": ["In ωB97M-V the quintet of W is only 12 kJ/mol higher, which is too little to be sure of its spin."]}, "run_times": ["search over shapes, conformers and spins, with the learned potential OrbMol-v2 (2 atoms): 14 s on 4 vCPUs (AMD EPYC).", "PBE0-D3(BJ) relaxations and vibrations, in our DFT code, 3 runs (1 to 2 atoms): 5 to 280 s each on 4 vCPUs (AMD EPYC, Intel Xeon).", "single points in four functionals, with PBE0's charges and bond orders, in our DFT code, 5 runs (1 to 2 atoms): 7 to 160 s each on 4 vCPUs (AMD EPYC, Intel Xeon).", "PBE0 single points without and with spin–orbit coupling, in our DFT code, 3 runs (1 to 2 atoms): 3 to 19 s each on 4 vCPUs (AMD EPYC).", "CCSD(T) in a triple-zeta basis, and MP2 in a quadruple-zeta one, in our DFT code (2 atoms): 29 s on 8 vCPUs (Intel Xeon).", "CCSD(T) in a triple-zeta basis, and MP2 in a quadruple-zeta one, in our DFT code, 2 runs (1 atoms): 4 to 14 s each on 4 vCPUs (AMD EPYC).", "PBE0-D3(BJ) single points of the two unrelaxed fragments, in our DFT code (1 atoms): 10 s on 4 vCPUs (AMD EPYC)."]}